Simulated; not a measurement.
{"formula": "Pb9(ClO4)2F16", "space_group": "R-3", "property": "relaxed structure and formation energy", "method": {"name": "r²SCAN+rVV10", "program": "dft", "known_error": "On layered crystals in our tests, it missed measured formation enthalpies by 0.08 eV per atom and volumes by 1.9% on average; but in 131 F-rich crystals, r²SCAN+rVV10, mostly without a U, made every volume smaller than the measured one, by 6% on average. Its competing phases and elements may have used any of our builds. Put on one zero, their energies agreed within 0.13 meV per atom in nine of ten, but about one magnetic run in fifty ended in another state."}, "notes": ["A learned potential took the relaxation's first steps, and DFT finished it. No distortion of lower symmetry was looked for, except any that an order of spins or orbitals brings, so the crystal may be unstable against one.", "The values with spin–orbit coupling rest on a further run, with no atom moved. All the others leave it out. In our tests on four compounds of Pb, formation energies lay 0.12 eV per atom below measured enthalpies on average without the coupling, and 0.03 below with it.", "The hull is built from a list of measured and predicted phases of these elements, in the same method. Most of those were relaxed by a learned potential and then loosely by DFT, which in a few left the potential's cell as it was.", "Without spin–orbit coupling, which lowers free atoms of Tl, Pb, Bi and Po, the cohesive energy is too high.", "A label such as Pb1 counts that element's sites, in the structure's order.", "The formation energy is relative to fcc Pb, Cl₂ molecules, O₂ molecules and F₂ molecules.", "Our list of phases has no other structure of this formula, so none was compared.", "The gap of a halide in r²SCAN+rVV10 is typically 25 to 35% too narrow, by our tests.", "With spin–orbit coupling a gap in r²SCAN+rVV10 is usually too narrow, so it needn't be nearer the real one than the gap without."], "caution": "Some of these results are doubtful; see the notes after them.", "structure": {"cell": {"a": 7.328, "c": 36.784}, "sites": [["Pb", "3a", 0, 0, 0], ["Pb", "6c", 0, 0, 0.3419], ["Pb", "18f", 0.0088, 0.36, 0.4181], ["Cl", "6c", 0, 0, 0.1584], ["O", "6c", 0, 0, 0.198], ["O", "18f", 0.0359, 0.8337, 0.1454], ["F", "6c", 0, 0, 0.068], ["F", "6c", 0, 0, 0.2732], ["F", "18f", 0.0058, 0.2374, 0.5986], ["F", "18f", 0.0068, 0.3563, 0.3549]], "relaxed_in": "r²SCAN+rVV10", "before_relaxation": {"source": "a measured one from the Crystallography Open Database", "space_group": "R-3", "cell": {"a": 7.356, "c": 37.734}, "sites": [["Pb", "3a", 0, 0, 0], ["Pb", "6c", 0, 0, 0.3394], ["Pb", "18f", 0.0068, 0.3511, 0.4163], ["Cl", "6c", 0, 0, 0.1586], ["O", "6c", 0, 0, 0.1965], ["O", "18f", 0.0395, 0.8382, 0.1459], ["F", "6c", 0, 0, 0.0662], ["F", "6c", 0, 0, 0.2735], ["F", "18f", 0.0059, 0.2363, 0.6004], ["F", "18f", 0.0059, 0.3564, 0.3547]]}}, "values": {"formation_energy_eV_per_atom": -1.892, "energy_above_hull_meV_per_atom": 43, "cohesive_energy_eV_per_atom": 3.82, "band_gap_eV": 5.23, "gap_is_direct": false, "least_direct_gap_eV": 5.29, "density_g_per_cm3": 6.9, "volume_Å3_per_atom": 16.29, "magnetic_order": "none", "formation_energy_with_spin_orbit_eV_per_atom": -1.796, "band_gap_with_spin_orbit_eV": 4.89, "least_direct_gap_with_spin_orbit_eV": 4.94, "dimensions_of_bonding": 2, "is_polar": false, "nearest_neighbours_Å": {"Cl–O": 1.45, "Pb–F": 2.33}, "neighbours": {"Pb1": "8 F (2 at 2.50 and 6 at 2.54 Å) [PbF₈ cube]", "Pb2": "10 F at 2.53 to 2.78 Å", "Pb3": "5 F (1 at 2.33, 2 at 2.38 and 2 at 2.49 Å) and 2 O at 2.97 Å [1 more O at 3.15 Å]", "Cl": "4 O (3 at 1.45 and 1 at 1.46 Å)", "O1": "1 Cl at 1.46 Å and 3 Pb at 2.97 Å", "O2": "1 Cl at 1.45 Å and 1 Pb at 2.97 Å (Cl–O–Pb 105°)", "F1, F2 and F4": "4 Pb at 2.33 to 2.63 Å", "F3": "3 Pb (2 at 2.38 and 1 at 2.78 Å, the nearest two 144° apart)"}, "shortest_distances_of_other_pairs_Å": {"Pb–Pb": 3.83}, "lowest_mixture_of_other_formulas": [{"formula": "Pb7Cl2F12", "space_group": "P-6", "share_of_atoms": 0.6, "formation_energy_eV_per_atom": -2.459, "structure_is_from": "the Materials Project"}, {"formula": "O2", "space_group": "C2/m", "share_of_atoms": 0.229, "formation_energy_eV_per_atom": -0.068, "structure_is_from": "the Materials Project"}, {"formula": "PbF2", "space_group": "Pnma", "share_of_atoms": 0.171, "formation_energy_eV_per_atom": -2.591, "structure_is_from": "the Materials Project"}], "energy_above_that_mixture_meV_per_atom": 43}, "measured": ["Measured at 150 K: a = 7.356 Å and c = 37.734 Å (Rogow et al., Crystal Growth & Design, 2010; COD 4502437). The relaxed volume is 3.3% smaller. In the measured cell, the relaxed fractional coordinates put every atom within 0.10 Å of its measured place.", "Measured: volume 16.84 Å³/atom (150 K, diffraction)."], "notes_on_the_results": {"notes": ["Through its 8 F, Pb1 shares edges with 12 Pb. Through its 10 F, Pb2 shares faces with 3 Pb, and edges with 9 Pb. Through its 2 O and 5 F, Pb3 shares a face with 1 Pb, edges with 4 Pb, and corners with 4 Pb and 2 Cl. Through its 4 O, Cl shares corners with 6 Pb.", "The strongest bonds, judged by their lengths, form layers and separate ClO₄ groups, and the shortest contact between those is O–F at 2.77 Å.", "The relaxed crystal is itself among the listed phases, and the Materials Project or the COD lists a sample in its space group.", "No moments survive from a start with parallel spins.", "The band gap is indirect, from Γ to the zone-boundary point k = (0.5, 0, 0.5). The least direct gap lies at the zone-boundary point k = (0.5, 0, 0.5). Here k is in the reciprocal axes of the conventional cell.", "Its band edges weren't searched for again with spin–orbit coupling, so its gap with that may be too wide."]}, "run_times": {"relaxation_and_ground_state": ["The learned potential PET-MAD, first guess at the structure, which DFT may not use (35 atoms): 20 s on 4 vCPUs (AMD EPYC).", "r²SCAN+rVV10 single point (35 atoms, 25 k-points, spin-polarised): 13 s on 16 vCPUs (AMD EPYC).", "r²SCAN+rVV10 single point (35 atoms, 16 k-points): 16 s on 4 vCPUs (AMD EPYC).", "r²SCAN+rVV10 relaxation, 2 runs (35 atoms): 16 s (75 k-points, 2 steps) and 17 s (25 k-points, 8 steps) on 16 vCPUs (AMD EPYC).", "r²SCAN+rVV10 single point with band energies, 3 runs (35 atoms, 25 k-points): from 16 s (bands at 33 k-points) to 22 s (bands at 41 k-points) on 16 vCPUs (AMD EPYC), summing to 56 s.", "r²SCAN+rVV10+SOC single point with band energies (35 atoms, 16 k-points, bands at 8 k-points): 24 s on 16 vCPUs (AMD EPYC).", "Together these used 36 vCPU-minutes."]}}